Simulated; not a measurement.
{"formula": "ZnRu2O6", "space_group": "P321", "property": "Bader charges", "method": {"name": "r²SCAN, with Bader's analysis of the density", "program": "our DFT code", "known_error": "In our tests on over 100 crystals, our DFT code's and VASP's mean charges of an element differed by 0.01 e in the median, and by about 0.3 e at most, in perchlorates, where our DFT code's match a calculation with all the electrons."}, "notes": ["A Bader charge is not an oxidation state: in a salt it's usually smaller, and in an alloy it also counts how the atoms share the space.", "Our own script averages the atoms' charges, and gives any maximum of the density on a bond between two like atoms of a non-metal or metalloid to those atoms.", "Electrons between the atoms, as in an electride, count as an atom's unless the density has a maximum there.", "The remaining notes are on the crystal's structure and ground state.", "Without a U, r²SCAN can turn an insulating oxide or halide with moments into a metal.", "r²SCAN can give a metal moments that are too large, or that the real one lacks, and can choose the wrong order."], "caution": "The crystal's structure or ground state is in some doubt; see the notes after the results.", "values": {"mean_charges_e": {"Zn": 1.45, "Ru": 2.12, "O": -0.95}, "mean_basin_volumes_Å3": {"Zn": 7.9, "Ru": 9.9, "O": 10.7}}, "structure": {"cell": {"a": 8.578, "c": 4.321}, "sites": [["Zn", "1a", 0, 0, 0], ["Zn", "2d", "1/3", "2/3", 0.4996], ["Ru", "3e", 0.654, 0, 0], ["Ru", "3f", 0.3202, 0, 0.5], ["O", "6g", 0.1023, 0.5439, 0.7496], ["O", "6g", 0.1105, 0.8797, 0.7548], ["O", "6g", 0.2155, 0.7805, 0.254]], "relaxed_in": "r²SCAN", "starting_structure": "a calculated one from the Alexandria database"}, "ground_state": {"method": "r²SCAN", "program": "our DFT code", "energy_above_hull_meV_per_atom": 45, "magnetic_order": "ferrimagnetic"}, "notes_on_the_results": {"notes": ["The remaining notes are on the crystal's structure and ground state.", "The crystal lies 45 meV per atom above another structure of this formula, one built by analogy with a form of MgRu₂O₆, in space group P4_2/mnm.", "Its opposed Ru moments are equal, as in an antiferromagnet, and it counts as ferrimagnetic only because no symmetry relates their sites.", "The ground state leaves out spin–orbit coupling, which is strong on Ru, and can change or remove the moments, and with them the order and any gap."]}, "run_times": {"this_property": ["Our DFT code, r²SCAN single point with Bader charges (27 atoms, 360 k-points, spin-polarised): 1.8 min on 16 vCPUs (AMD EPYC)."]}}